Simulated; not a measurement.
{"formula": "Ba2IrPtGe", "space_group": "P4/nmm", "property": "Mössbauer parameters", "of": {"nucleus": "193Ir"}, "method": {"name": "r²SCAN", "program": "dft", "known_error": "These runs use's own PAW data, which differ from the ground state's."}, "notes": ["Spin–orbit coupling is left out, which can move the gradients at and beside Ir and Pt. In our tests it moved some heavy elements' by next to nothing, and Bi's in Bi₂Se₃ by over half."], "values": {"sites": {"Ir": {"isomer_shift_mm_per_s": -0.52, "quadrupole_splitting_mm_per_s": 0.17, "Vzz_1e21_V_per_m2": 1.09, "asymmetry": 0, "Vzz_axis": "along c"}}}, "structure": {"origin_choice": 2, "cell": {"a": 4.336, "c": 15.285}, "sites": [["Ba", "2c", 0.25, 0.25, 0.1786], ["Ba", "2c", 0.25, 0.25, 0.5957], ["Ir", "2a", 0.75, 0.25, 0], ["Pt", "2c", 0.25, 0.25, 0.3823], ["Ge", "2c", 0.25, 0.25, 0.9181]], "relaxed_in": "r²SCAN", "starting_structure": "a calculated one from the Alexandria database"}, "ground_state": {"method": "r²SCAN", "program": "dft", "energy_above_hull_meV_per_atom": 28, "magnetic_order": "none"}, "notes_on_the_results": {"notes": ["The parameters are for atoms at rest. Velocities are for the γ ray of 73 keV. The splitting has the sign of eQVzz, for the ground level's tabulated quadrupole moment Q of +751 mb (Stone, IAEA, INDC(NDS)-0833, 2021).", "By Löwdin's projections in the DFT code, Ir's d orbitals hold 8.08 electrons, and dxy + dx²−y² − (dxz + dyz)/2 − dz² is −0.26, with z along the axis of Vzz. These counts move charge from anions to cations, so they compare only between sites with like neighbours, and to about 0.03 electron. A positive imbalance makes Vzz more positive, but uneven p orbitals, which aren't counted, often outweigh it.", "The isomer shift is against Ir metal, from the density at the nucleus by a straight line that is fitted to the measured shifts of 7 sites. So few sites make the known error itself unsure, and five of them are complex ions, which we calculated in salts of our own choice."]}, "run_times": {"this_property": ["r²SCAN single point with electric field gradients (10 atoms, 1,452 k-points): 95 s on 4 vCPUs (Intel Xeon).", "r²SCAN single point with electric field gradients on a coarser k-mesh as a check (10 atoms, 726 k-points): 77 s on 4 vCPUs (Intel Xeon).", "r²SCAN single point (10 atoms, 324 k-points): 31 s on 4 vCPUs (AMD EPYC).", "Together these used 14 vCPU-minutes."]}}